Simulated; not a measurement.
{"series": "Guests on O's site in MgO (Fm-3m)", "what_changes": "the guest", "about": "These values are gathered from the members' own records, and the series may have further members that aren't given here. A pair of members is compared in the methods that have both. The methods disagree on it if two put it in opposite orders, each by more than any stated margin, and it's otherwise too close to tell if one is within that margin. Signs are counted likewise. A percentage is null where the mean size is within the margin. Agreement between methods doesn't show that they're right.", "quantities": [{"quantity": "the donor level, at which it stops being positive, in eV below the conduction-band bottom", "methods_and_checks": ["Each member is one guest atom in a supercell at one k-point, corrected for the cell's size, and usually by a larger cell in r²SCAN, which in narrow gaps has four. With VASP its structures were searched for in PBEsol and relaxed in r²SCAN, with rVV10 where that is named. The hybrids HSE06 and DD-RSH-CAM, in our DFT code, start mainly from those and from each other's, and r²SCAN's levels are set against HSE06's band edges, so the three aren't independent. Spin–orbit coupling is left out. Where an element has several sites, members may be on different ones. A value that isn't settled is left out, and the members' own records have further doubts. On 104 measured levels r²SCAN was 14% of the gap off on average, which passed our mark. It missed on 3d metals on a site and in Ge. On 105 measured levels HSE06 was 13% of the gap off on average, which passed our mark. It missed on 3d metals on a site, on interstitials and in Ge. On 98 measured levels DD-RSH-CAM was 16% of the gap off on average, which passed our mark. It missed on 3d metals on a site, on interstitials, in Ge, on single acceptors, on interstitial hydrogen and on 3d metals. The tests of the method as it's run here weren't blind: the calculation, and our rules for which values count, were refined after results on those cases had been seen, though nothing was fitted to them. In earlier blind tests against measurement, all three passed our mark on hydrogen and missed it on single donors, and r²SCAN passed it on 3d metals and missed it on single acceptors. A level in the gap is never negative, so the tally of signs says nothing here."], "members": [{"member": "H", "note": "It is (+1/−1) in DD-RSH-CAM. It isn't settled in r²SCAN and HSE06.", "DD-RSH-CAM": 0.59}, {"member": "B", "note": "It is (+3/0) in each method.", "r²SCAN": 3.19, "HSE06": 3.06, "DD-RSH-CAM": 3.58}, {"member": "C", "note": "It was also given starting structures that our other runs suggested, which other members may have lacked.", "r²SCAN": 3.91, "HSE06": 4.09, "DD-RSH-CAM": 4.65}, {"member": "N", "note": "It was also given starting structures that our other runs suggested, which other members may have lacked.", "r²SCAN": 5.29, "HSE06": 5.48, "DD-RSH-CAM": 6.03}, {"member": "F", "note": "It is (+1/−1) in DD-RSH-CAM. It isn't settled in r²SCAN and HSE06.", "DD-RSH-CAM": 0.32}, {"member": "P", "note": "It is (+3/0) in DD-RSH-CAM.", "r²SCAN": 4.22, "HSE06": 4.37, "DD-RSH-CAM": 4.94}, {"member": "S", "note": "It is (+4/0) in DD-RSH-CAM. It isn't settled in r²SCAN. It was also given starting structures that our other runs suggested, which other members may have lacked.", "HSE06": 5.91, "DD-RSH-CAM": 6.62}, {"member": "Cl", "note": "A hydrogen-like model gives it in each method.", "r²SCAN": 0.05, "HSE06": 0.05, "DD-RSH-CAM": 0.05}, {"member": "As", "r²SCAN": 3.96, "HSE06": 4.1, "DD-RSH-CAM": 4.84}, {"member": "Se", "r²SCAN": 5.24, "HSE06": 5.49, "DD-RSH-CAM": 6.37}, {"member": "Br", "note": "A hydrogen-like model gives it in each method.", "r²SCAN": 0.05, "HSE06": 0.05, "DD-RSH-CAM": 0.05}], "agreement": {"margin": 0.05, "all methods": {"on_each_member's_sign": {"agree": 7, "disagree": 0, "too_close_to_tell": 2}, "on_each_pair's_order": {"agree": 33, "disagree": 0, "too_close_to_tell": 3}}, "HSE06 against DD-RSH-CAM": {"on_each_member's_sign": {"agree": 7, "disagree": 0, "too_close_to_tell": 2}, "on_each_pair's_order": {"agree": 33, "disagree": 0, "too_close_to_tell": 3}, "mean_difference": -0.503, "mean_absolute_difference_as_percent_of_the_mean_size": 12.2, "mean_absolute_difference_in_changes_between_members_as_percent_of_their_mean_size": 12.2}, "r²SCAN against DD-RSH-CAM": {"on_each_member's_sign": {"agree": 6, "disagree": 0, "too_close_to_tell": 2}, "on_each_pair's_order": {"agree": 25, "disagree": 0, "too_close_to_tell": 3}, "mean_difference": -0.575, "mean_absolute_difference_as_percent_of_the_mean_size": 15.1, "mean_absolute_difference_in_changes_between_members_as_percent_of_their_mean_size": 17.1}}}, {"quantity": "the acceptor level, at which it turns negative, in eV above the valence-band top", "methods_and_checks": ["Each member is one guest atom in a supercell at one k-point, corrected for the cell's size, and usually by a larger cell in r²SCAN, which in narrow gaps has four. With VASP its structures were searched for in PBEsol and relaxed in r²SCAN, with rVV10 where that is named. The hybrids HSE06 and DD-RSH-CAM, in our DFT code, start mainly from those and from each other's, and r²SCAN's levels are set against HSE06's band edges, so the three aren't independent. Spin–orbit coupling is left out. Where an element has several sites, members may be on different ones. A value that isn't settled is left out, and the members' own records have further doubts. On 104 measured levels r²SCAN was 14% of the gap off on average, which passed our mark. It missed on 3d metals on a site and in Ge. On 105 measured levels HSE06 was 13% of the gap off on average, which passed our mark. It missed on 3d metals on a site, on interstitials and in Ge. On 98 measured levels DD-RSH-CAM was 16% of the gap off on average, which passed our mark. It missed on 3d metals on a site, on interstitials, in Ge, on single acceptors, on interstitial hydrogen and on 3d metals. The tests of the method as it's run here weren't blind: the calculation, and our rules for which values count, were refined after results on those cases had been seen, though nothing was fitted to them. In earlier blind tests against measurement, all three passed our mark on hydrogen and missed it on single donors, and r²SCAN passed it on 3d metals and missed it on single acceptors. A level in the gap is never negative, so the tally of signs says nothing here."], "members": [{"member": "H", "note": "It is (+1/−1) in DD-RSH-CAM. None is counted, though there may be one, in r²SCAN and HSE06.", "DD-RSH-CAM": 7.94}, {"member": "B", "r²SCAN": 5.03, "HSE06": 4.86, "DD-RSH-CAM": 6.27}, {"member": "C", "note": "It was also given starting structures that our other runs suggested, which other members may have lacked.", "r²SCAN": 3.88, "HSE06": 3.73, "DD-RSH-CAM": 5.17}, {"member": "N", "note": "It was also given starting structures that our other runs suggested, which other members may have lacked.", "r²SCAN": 2.62, "HSE06": 2.44, "DD-RSH-CAM": 3.94}, {"member": "F", "note": "It is (+1/−1) in DD-RSH-CAM. None is counted, though there may be one, in r²SCAN and HSE06.", "DD-RSH-CAM": 8.2}, {"member": "P", "r²SCAN": 3.34, "HSE06": 3.13, "DD-RSH-CAM": 4.41}, {"member": "S", "note": "None is counted, though there may be one, in HSE06 and DD-RSH-CAM. It isn't settled in r²SCAN. It was also given starting structures that our other runs suggested, which other members may have lacked."}, {"member": "Cl", "note": "None is counted, though there may be one, in each method."}, {"member": "As", "r²SCAN": 3.52, "HSE06": 3.33, "DD-RSH-CAM": 4.6}, {"member": "Se", "note": "None is counted, though there may be one, in each method."}, {"member": "Br", "note": "None is counted, though there may be one, in each method."}], "agreement": {"margin": 0.05, "all methods": {"on_each_member's_sign": {"agree": 5, "disagree": 0}, "on_each_pair's_order": {"agree": 10, "disagree": 0}}, "r²SCAN against DD-RSH-CAM": {"on_each_member's_sign": {"agree": 5, "disagree": 0}, "on_each_pair's_order": {"agree": 10, "disagree": 0}, "mean_difference": -1.2, "mean_absolute_difference_as_percent_of_the_mean_size": 24.6, "mean_absolute_difference_in_changes_between_members_as_percent_of_their_mean_size": 13.1}, "HSE06 against DD-RSH-CAM": {"on_each_member's_sign": {"agree": 5, "disagree": 0}, "on_each_pair's_order": {"agree": 10, "disagree": 0}, "mean_difference": -1.38, "mean_absolute_difference_as_percent_of_the_mean_size": 28.3, "mean_absolute_difference_in_changes_between_members_as_percent_of_their_mean_size": 11.4}}}, {"quantity": "formation energy from the elements at 0 K, with the Fermi level in mid-gap, in eV", "methods_and_checks": ["The guest comes from its element at 0 K, and any atom that it replaces returns to its own, so no compound limits their chemical potentials. The Fermi level is in the middle of HSE06's gap, and each method has its own lowest charge there. The elements have r²SCAN's structures and magnetic orders in each method, but for weak moments and moves worth under 0.05 eV, and any change that r²SCAN found in a larger supercell is added in each. Unless it's noted otherwise, the r²SCAN and rev-vdW-DF2 values are VASP's, shifted by our DFT code's difference from it on single points in r²SCAN. The HSE06 value comes from the same code and supercells as its levels, with no dispersion forces. The rev-vdW-DF2 value comes from single points in VASP on r²SCAN's structures and spins, at each charge within 0.5 eV of the lowest in r²SCAN. HSE06's and rev-vdW-DF2's formation energies haven't been checked against measurements."], "members": [{"member": "H", "r²SCAN": 5.03, "HSE06": 4.82, "rev-vdW-DF2": 4.96}, {"member": "B", "note": "The shift of VASP's values is 0.26 eV downwards.", "r²SCAN": 10.82, "HSE06": 10.47, "rev-vdW-DF2": 10.73}, {"member": "C", "note": "It was also given starting structures that our other runs suggested, which other members may have lacked.", "r²SCAN": 10.06, "HSE06": 10.01, "rev-vdW-DF2": 10.1}, {"member": "N", "note": "It was also given starting structures that our other runs suggested, which other members may have lacked.", "r²SCAN": 5.42, "HSE06": 5.3, "rev-vdW-DF2": 5.33}, {"member": "F", "r²SCAN": -0.24, "HSE06": -0.23, "rev-vdW-DF2": -0.09}, {"member": "P", "note": "The charge in mid-gap is 0 in r²SCAN, −1 in HSE06, 0 in rev-vdW-DF2.", "r²SCAN": 10.37, "HSE06": 9.97, "rev-vdW-DF2": 10.34}, {"member": "S", "note": "It was also given starting structures that our other runs suggested, which other members may have lacked.", "HSE06": 5.24}, {"member": "Cl", "r²SCAN": 4.51, "HSE06": 4.5, "rev-vdW-DF2": 4.56}, {"member": "As", "r²SCAN": 11.46, "HSE06": 11.23, "rev-vdW-DF2": 11.48}, {"member": "Se", "r²SCAN": 7.58, "HSE06": 7.28, "rev-vdW-DF2": 7.77}, {"member": "Br", "r²SCAN": 7.04, "HSE06": 6.83, "rev-vdW-DF2": 7.19}], "agreement": {"margin": 0.1, "all methods": {"on_each_member's_sign": {"agree": 9, "disagree": 0, "too_close_to_tell": 1}, "on_each_pair's_order": {"agree": 44, "disagree": 0, "too_close_to_tell": 1}}, "r²SCAN against HSE06": {"on_each_member's_sign": {"agree": 10, "disagree": 0}, "on_each_pair's_order": {"agree": 44, "disagree": 0, "too_close_to_tell": 1}, "mean_difference": 0.187, "mean_absolute_difference_as_percent_of_the_mean_size": 2.7, "mean_absolute_difference_in_changes_between_members_as_percent_of_their_mean_size": 4.1}, "rev-vdW-DF2 against HSE06": {"on_each_member's_sign": {"agree": 9, "disagree": 0, "too_close_to_tell": 1}, "on_each_pair's_order": {"agree": 44, "disagree": 0, "too_close_to_tell": 1}, "mean_difference": 0.219, "mean_absolute_difference_as_percent_of_the_mean_size": 3.1, "mean_absolute_difference_in_changes_between_members_as_percent_of_their_mean_size": 4.4}}}, {"quantity": "its charge with the Fermi level in mid-gap", "methods_and_checks": ["Each member is one guest atom in a supercell at one k-point, corrected for the cell's size, and usually by a larger cell in r²SCAN, which in narrow gaps has four. With VASP its structures were searched for in PBEsol and relaxed in r²SCAN, with rVV10 where that is named. The hybrids HSE06 and DD-RSH-CAM, in our DFT code, start mainly from those and from each other's, and r²SCAN's levels are set against HSE06's band edges, so the three aren't independent. Spin–orbit coupling is left out. Where an element has several sites, members may be on different ones. A value that isn't settled is left out, and the members' own records have further doubts. On 104 measured levels r²SCAN was 14% of the gap off on average, which passed our mark. It missed on 3d metals on a site and in Ge. On 105 measured levels HSE06 was 13% of the gap off on average, which passed our mark. It missed on 3d metals on a site, on interstitials and in Ge. On 98 measured levels DD-RSH-CAM was 16% of the gap off on average, which passed our mark. It missed on 3d metals on a site, on interstitials, in Ge, on single acceptors, on interstitial hydrogen and on 3d metals. The tests of the method as it's run here weren't blind: the calculation, and our rules for which values count, were refined after results on those cases had been seen, though nothing was fitted to them. In earlier blind tests against measurement, all three passed our mark on hydrogen and missed it on single donors, and r²SCAN passed it on 3d metals and missed it on single acceptors. In the tallies, a charge of 0 or two equal charges count as too close to tell."], "members": [{"member": "H", "r²SCAN": 1.0, "HSE06": 1.0, "DD-RSH-CAM": 1.0}, {"member": "B", "r²SCAN": 3.0, "HSE06": 3.0, "DD-RSH-CAM": 3.0}, {"member": "C", "note": "It was also given starting structures that our other runs suggested, which other members may have lacked.", "r²SCAN": 0.0, "HSE06": 0.0, "DD-RSH-CAM": 0.0}, {"member": "N", "note": "It was also given starting structures that our other runs suggested, which other members may have lacked.", "r²SCAN": -1.0, "HSE06": -1.0, "DD-RSH-CAM": -1.0}, {"member": "F", "r²SCAN": 1.0, "HSE06": 1.0, "DD-RSH-CAM": 1.0}, {"member": "P", "r²SCAN": 0.0, "HSE06": -1.0, "DD-RSH-CAM": 0.0}, {"member": "S", "note": "It was also given starting structures that our other runs suggested, which other members may have lacked.", "HSE06": 0.0, "DD-RSH-CAM": 0.0}, {"member": "Cl", "r²SCAN": 1.0, "HSE06": 1.0, "DD-RSH-CAM": 1.0}, {"member": "As", "r²SCAN": 0.0, "HSE06": 0.0, "DD-RSH-CAM": 0.0}, {"member": "Se", "r²SCAN": 0.0, "HSE06": 0.0, "DD-RSH-CAM": 0.0}, {"member": "Br", "r²SCAN": 1.0, "HSE06": 1.0, "DD-RSH-CAM": 1.0}], "agreement": {"all methods": {"on_each_member's_sign": {"agree": 6, "disagree": 0, "too_close_to_tell": 5}, "on_each_pair's_order": {"agree": 38, "disagree": 0, "too_close_to_tell": 17}}, "DD-RSH-CAM against HSE06": {"on_each_member's_sign": {"agree": 6, "disagree": 0, "too_close_to_tell": 5}, "on_each_pair's_order": {"agree": 38, "disagree": 0, "too_close_to_tell": 17}, "mean_difference": 0.0909, "mean_absolute_difference_as_percent_of_the_mean_size": 11.1, "mean_absolute_difference_in_changes_between_members_as_percent_of_their_mean_size": 14.7}, "r²SCAN against HSE06": {"on_each_member's_sign": {"agree": 6, "disagree": 0, "too_close_to_tell": 4}, "on_each_pair's_order": {"agree": 32, "disagree": 0, "too_close_to_tell": 13}, "mean_difference": 0.1, "mean_absolute_difference_as_percent_of_the_mean_size": 11.1, "mean_absolute_difference_in_changes_between_members_as_percent_of_their_mean_size": 15.3}}}, {"quantity": "the distance from the guest to its nearest atom at that charge, in Å", "methods_and_checks": ["It is VASP's, in the first supercell, after a search in PBEsol, and wasn't checked against measurement. Each functional relaxes from the last one's structure, and stops once it's predicted to gain under 8 meV more (16 in r²SCAN, after its first step), so distances may be a few hundredths of an Å off its own minimum, or still the last one's."], "members": [{"member": "H", "r²SCAN": 2.19}, {"member": "B"}, {"member": "C", "note": "It was also given starting structures that our other runs suggested, which other members may have lacked.", "r²SCAN": 2.17}, {"member": "N", "note": "It was also given starting structures that our other runs suggested, which other members may have lacked.", "r²SCAN": 2.06}, {"member": "F", "r²SCAN": 2.19}, {"member": "P", "r²SCAN": 2.3}, {"member": "Cl", "r²SCAN": 2.31}, {"member": "As", "r²SCAN": 2.33}, {"member": "Se", "r²SCAN": 2.32}, {"member": "Br", "r²SCAN": 2.36}]}]}